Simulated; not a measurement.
{"formula": "GaP", "space_group": "F-43m", "property": "the optical frequencies, with the atoms that move in each", "method": {"name": "lattice dynamics at Γ, starting from the crystal as relaxed in revTPSS", "program": "VASP 6.6.1", "run_in": "revTPSS", "as_run": ["VASP calculated the vibrations at Γ from displacements in revTPSS, for the relaxed crystal."], "in_general": "The harmonic frequencies at the zone centre of the primitive cell are calculated in the ground state's own method and magnetic order, for a metal or an insulator. They leave out the longitudinal shift, anharmonicity and the rest of the zone, so they can't show that a crystal is stable. Against 15 or more crystals' measurements, r²SCAN's and HSE06's highest frequency was typically 2 or 3% off, more if soft. Our DFT code gives the force constants, or VASP the forces on displaced atoms, from which our own scripts take them. The scripts impose the crystal's symmetry and the acoustic sum rule, and find the modes."}, "notes": ["VASP calculated the vibrations at Γ from displacements in revTPSS, for the relaxed crystal."], "values": {"lowest_optical_vibration_at_Γ_in_cm⁻¹": 348, "highest_vibration_at_Γ_without_the_longitudinal_shift_in_cm⁻¹": 348}, "structure": {"cell": {"a": 5.469}, "sites": [["Ga", "4a", 0, 0, 0], ["P", "4c", 0.25, 0.25, 0.25]], "relaxed_in": "revTPSS", "starting_structure": "a measured one from the Crystallography Open Database"}, "notes_on_the_results": {"notes": ["Optical vibrations at Γ in cm⁻¹: 348 (×3). Its kinetic energy is 69% P and 31% Ga. In a polar crystal these are the transverse frequencies.", "Each element's frequency in cm⁻¹, if one of its atoms moved in every primitive cell, all in step, with the other atoms held, as a root mean square over sites and directions: Ga 193 and P 290. That leaves out the forces between an atom and its own copies, the nearest 3.9 Å away, so an atom that moved alone could be far faster. The root mean square of all the frequencies at Γ, with the three acoustic ones as zero, is 246 cm⁻¹."]}, "run_times": {"this_calculation": ["VASP, revTPSS forces in one displaced cell for Γ phonons, 2 runs (2 atoms, 7×7×7 k-mesh): 20 to 27 s each on 16 vCPUs (AMD EPYC)."]}}